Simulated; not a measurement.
{"formula": "GeO2", "space_group": "I-42d", "property": "lattice thermal conductivity", "of": {"temperature_K": 300}, "method": {"name": "the phonons' Boltzmann equation with three-phonon, four-phonon and isotope scattering, and wave-like tunnelling between branches, on forces from r²SCAN", "program": "The DFT code, phono3py 4.13 and FourPhonon 1.3, with our own scripts for the force constants", "known_error": "In our test of r²SCAN near 300 K on 44 crystals that are bonded in three dimensions, it lay typically 13% above single crystals' measured values and 50% above polycrystals', and one in ten was off by a factor of 2."}, "notes": ["The conductivity is a mean over directions, for the perfect lattice as it is at 0 K, whether or not that survives to this temperature.", "The force constants were fitted to the forces in 156 randomly displaced supercells, with Born charges found by perturbation theory with r²SCAN.", "The strongest bonds set the cubic forces' share, which says little of a loosely held atom.", "The carriers' medians are weighted by the heat that each mode carries, and that of the free path needn't be the product of the other two. These medians follow whichever modes still carry the heat, so more scattering can raise them.", "Branches are counted from the lowest at each wavevector.", "The phonons' mesh has 1,694 wavevectors, and a listed mode's share of the heat is that of all its equivalent wavevectors together. The modes nearest Γ also stand for the longer waves that the mesh misses, so their shares, and those of the lowest frequencies, depend on the mesh. The four-phonon rates are sampled at random, so the lifetime and share of a mode that is scattered mostly that way can be far off.", "Tunnelling between branches is in the conductivity, and is left out of the shares of the heat and of the medians.", "The grains' walls are taken to scatter every phonon. The values by axis within one grain include tunnelling.", "Wavevectors q are in the reciprocal axes of the conventional cell.", "The remaining notes are on the crystal's structure and ground state.", "The gap in r²SCAN is typically 20 to 30% too narrow, by our tests."], "values": {"conductivity_W_per_m_K": 10, "conductivity_by_axis_W_per_m_K": {"a": 12, "b": 12, "c": 7.9}, "isotopically_pure_conductivity_W_per_m_K": 11, "conductivity_in_100_nm_grains_W_per_m_K": 7.5, "conductivity_by_axis_within_one_100_nm_grain_W_per_m_K": {"a": 8.4, "b": 8.4, "c": 5.6}, "frequency_below_which_heat_is_carried_in_100_nm_grains_cm-1": {"50%": 81, "90%": 210}, "percent_of_heat_by_the_lowest_three_branches_in_100_nm_grains": 82, "lattice_thermal_diffusivity_mm2_per_s": 5.8, "isochoric_heat_capacity_MJ_per_m3_K": 1.81, "heat_carriers": {"median_free_path_nm": 23, "median_speed_km_per_s": 2.9, "median_lifetime_ps": 8.2, "percent_of_heat_capacity_that_carries_half_the_heat": 5.2}, "frequency_below_which_heat_is_carried_cm-1": {"50%": 69, "90%": 181}, "percent_of_heat_by_frequency_cm-1": {"0 to 25": 8, "25 to 50": 24, "50 to 75": 24, "75 to 100": 16, "100 to 125": 8, "125 to 150": 6, "150 to 175": 4, "175 to 200": 2, "200 to 225": 2, "225 to 250": 2, "over 250": 3}, "percent_of_heat_by_branch": {"1": 20, "2": 34, "3": 33, "4": 3, "5": 2, "6": 4, "7 to 18": 4}, "modes_that_carry_the_most_heat": [{"branch": 3, "at": "q = (1/11, 0, 0)", "equivalent_wavevectors": 4, "frequency_cm-1": 26, "speed_km_per_s": 4.2, "lifetime_ps": 91, "percent_of_heat": 2.9}, {"branch": 3, "at": "q = (1/11, 0, 1/7)", "equivalent_wavevectors": 8, "frequency_cm-1": 37, "speed_km_per_s": 4.2, "lifetime_ps": 36, "percent_of_heat": 2.0}, {"branch": 2, "at": "q = (1/11, 0, 0)", "equivalent_wavevectors": 4, "frequency_cm-1": 15, "speed_km_per_s": 2.4, "lifetime_ps": 160, "percent_of_heat": 1.6}, {"branch": 3, "at": "q = (0, 0, 1/7)", "equivalent_wavevectors": 2, "frequency_cm-1": 25, "speed_km_per_s": 3.9, "lifetime_ps": 95, "percent_of_heat": 1.4}, {"branch": 2, "at": "q = (1/11, 1/11, 0)", "equivalent_wavevectors": 4, "frequency_cm-1": 26, "speed_km_per_s": 2.9, "lifetime_ps": 110, "percent_of_heat": 1.4}, {"branch": 2, "at": "q = (1/11, 1/11, 1/7)", "equivalent_wavevectors": 8, "frequency_cm-1": 30, "speed_km_per_s": 2.9, "lifetime_ps": 53, "percent_of_heat": 1.2}, {"branch": 2, "at": "q = (1/11, 0, 1/7)", "equivalent_wavevectors": 8, "frequency_cm-1": 21, "speed_km_per_s": 2.5, "lifetime_ps": 60, "percent_of_heat": 1.2}, {"branch": 3, "at": "q = (1/11, 1/11, 0)", "equivalent_wavevectors": 4, "frequency_cm-1": 27, "speed_km_per_s": 3.3, "lifetime_ps": 68, "percent_of_heat": 1.1}], "heat_capacity_weighted_anharmonic_linewidth_percent_of_frequency": 1.6, "cubic_forces_at_classical_thermal_displacements_percent_of_harmonic": 15, "four_phonon_percent_of_heat_carrying_phonons_scattering": 41, "tunnelling_percent_of_conductivity": 2}, "measured": ["Measured on GeO2 (P42/mnm): thermal conductivity 52.9 W/(m K) (film, 1100 nm, along c, 300 K, time-domain thermoreflectance)."], "structure": {"cell": {"a": 5.053, "c": 7.52}, "sites": [["Ge", "4a", 0, 0, 0], ["O", "8d", 0.1487, 0.25, 0.125]], "relaxed_in": "r²SCAN", "starting_structure": "a calculated one from the Open Quantum Materials Database"}, "ground_state": {"method": "r²SCAN", "program": "dft", "energy_above_hull_meV_per_atom": 73, "magnetic_order": "none"}, "notes_on_the_results": {"notes": ["The conductivity would be 81% higher without four-phonon scattering, and 1% higher in the relaxation-time approximation.", "Our own correction for the longest sound waves, which phono3py's mesh samples poorly, gives 7% of the conductivity.", "By the fitted force constants, the lowest optical mode at Γ is 151 cm⁻¹, with 94% of its kinetic energy on O; and the lowest mode of the waves that double the cell, at q = (1/2, 0, 1/2), is 43 cm⁻¹, with 68% of its kinetic energy on Ge and 32% on O. A mode can be low because its atoms are heavy, so these shares needn't show which atom is held most loosely.", "A separate calculation of its harmonic spectrum, by frozen waves, found no imaginary mode at its own wavevectors.", "The remaining notes are on the crystal's structure and ground state.", "The crystal lies 73 meV per atom above another structure of this formula, one from the Materials Project in space group P4_2/mnm."]}, "run_times": {"this_property": ["Drawing of randomly displaced supercells: 1 s on 4 vCPUs (AMD EPYC).", "r²SCAN single point, 160 runs: from 6 s (18 atoms, 12 k-points) to 20 s (30 atoms, 16 k-points) on 4 vCPUs (AMD EPYC), summing to 25 min.", "r²SCAN DFPT permittivity and Born charges with their ground state (6 atoms, 5×5×5 k-mesh, further k-points of its own for the field's response): 11 s on 4 vCPUs (AMD EPYC).", "phono3py and FourPhonon, phonon Boltzmann transport with three-phonon scattering and randomly sampled four-phonon processes, after a fit of force constants to given forces (6 atoms, 1,694 three-phonon q-points): 3.1 min on 16 vCPUs (AMD EPYC).", "Together these used 2.5 vCPU-hours."]}}